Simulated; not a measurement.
{"formula": "TiTa2W", "space_group": "Fm-3m", "property": "plasma frequency and Fermi velocity", "method": {"name": "r²SCAN", "program": "The DFT code and BoltzTraP2 26.3.1", "known_error": "In our tests on 28 metals, its plasma frequencies missed the measured ones by 13% in the median and were mostly too high, most of all in the magnets Fe and FeSn, at 1.7 and 2.6 times the measured."}, "notes": ["BoltzTraP2 interpolated the bands from 2891 irreducible k-points. The sums over the Fermi surface are at 300 K, without spin–orbit coupling. The plasma frequency is Drude's, unscreened. All electrons are taken to have one mean free path λ, which isn't calculated. Correlations that make electrons heavier are left out.", "These are the figures of the magnetic order that is given, and can change much with that order.", "The remaining notes are on the crystal's structure and ground state.", "r²SCAN can give a metal moments that are too large, or that the real one lacks, and can choose the wrong order."], "caution": "The crystal's structure or ground state is in some doubt; see the notes after the results.", "values": {"plasma_frequency_eV": 5.66, "rms_fermi_velocity_1e5_m_per_s": 4.4, "resistivity_times_mean_free_path_1e-16_ohm_m2": 7.47}, "structure": {"cell": {"a": 6.493}, "sites": [["Ti", "4a", 0, 0, 0], ["Ta", "8c", 0.25, 0.25, 0.25], ["W", "4b", 0.5, 0.5, 0.5]], "relaxed_in": "r²SCAN", "starting_structure": "a calculated one from the Alexandria database"}, "ground_state": {"method": "r²SCAN", "program": "dft", "energy_above_hull_meV_per_atom": 41, "magnetic_order": "antiferromagnetic", "kind_of_order_is_decided_in_this_method": false}, "notes_on_the_results": {"notes": ["On their own k-mesh, these sums have 1.09 states per eV and atom at the Fermi level.", "The remaining notes are on the crystal's structure and ground state.", "The magnetic order is undecided, since the lowest states are too close to rank with confidence.", "In its magnetic order, a distortion strains the crystal by up to 0.8%, which is averaged out in the structure that is given."]}, "run_times": {"this_property": ["r²SCAN single point with band energies, 13 runs (8 atoms, 1,728 k-points, spin-polarised): from 23 s (bands at 58 k-points) to 53 s (bands at 722 k-points) on 16 vCPUs (AMD EPYC), summing to 8.1 min.", "BoltzTraP2, band interpolation and Boltzmann transport, 5 runs (8 atoms, 20 bands): from 13 s (144 irreducible k-points) to 96 s (2,891 irreducible k-points) on 4 vCPUs (AMD EPYC), summing to 2.7 min.", "Together these used 2.3 vCPU-hours."]}}